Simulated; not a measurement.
{"formula": "Mo2CrIr5", "space_group": "Amm2", "property": "orbital make-up of the electronic states", "method": {"name": "r²SCAN, with Löwdin's projections of the states", "program": "our DFT code", "known_error": "In our tests on 61 crystals, our DFT code and VASP agreed within 0.05 eV on a centre and 1 point on a share nine times in ten, but another choice of orbitals often changes a share by 10 to 60% of itself, and typically moves a centre by 0.1 eV, or by 0.3 for an early metal's d and 0.7 for a metal's p."}, "notes": ["Our DFT code projects the states on free atoms' orbitals, made orthogonal by Löwdin's method, and our own script averages over energy, so counts and shares are approximate.", "A shell's centre is the mean energy of the middle 80% of its filled states, over all its element's atoms, and its marks are the means around their 10% and 90% points. Its count includes its share of the bonds, so a formally empty shell has one too.", "Energies are from the Fermi level, and states are counted down to −12 eV, or −17 for Mo 4d and Cr 3d. A shell may have gaps between its marks, so its centre is a mean and needn't be a level. Weight in a distant band can pull a mark far out, and the centre too.", "Densities of states are of both spins, and are converged to about 5%, except beside narrow peaks and in dips. Those at the Fermi level are averaged over about 0.1 eV, so beside a steep edge they take in its tail.", "The rest of the states lies in shells that aren't named, such as most elements' outer s, or in no orbital, as between the atoms. Most metals' empty p shells aren't projected on, so their neighbours' counts and shares take in part of that weight.", "These states are calculated without spin–orbit coupling, which would split Ir 5d.", "The remaining notes are on the crystal's structure and ground state.", "r²SCAN puts the magnetic metals Cr, Fe and Co too low in energy beside many of their compounds, so one that has been made can seem unstable, most of all where that element is among its competing phases.", "r²SCAN can give a metal moments that are too large, or that the real one lacks, and can choose the wrong order."], "structure": {"cell": {"a": 4.372, "b": 5.466, "c": 9.54}, "sites": [["Mo", "2a", 0, 0, 0], ["Mo", "2a", 0, 0, 0.4991], ["Cr", "2b", 0.5, 0, 0.1713], ["Ir", "2b", 0.5, 0, 0.6649], ["Ir", "4d", 0, 0.2487, 0.2427], ["Ir", "4e", 0.5, 0.2504, 0.9132]], "relaxed_in": "r²SCAN", "starting_structure": "a calculated one, made by putting other elements into a structure from the Materials Project or the Crystallography Open Database and relaxing it with the learned potential PET-OMat"}, "values": {"filled_shells": {"Mo 4d": {"electrons_per_atom": 5.2, "centre_eV": -3.22, "lower_mark_eV": -6.3, "upper_mark_eV": -0.7}, "Cr 3d": {"electrons_per_atom": 5.0, "centre_eV": -2.39, "lower_mark_eV": -5.5, "upper_mark_eV": -0.6}, "Ir 5d": {"electrons_per_atom": 7.8, "centre_eV": -3.83, "lower_mark_eV": -6.4, "upper_mark_eV": -1.2}}, "states_at_the_fermi_level_per_eV_per_atom": 0.63, "mean_states_per_eV_per_atom_in_ranges_from_the_fermi_level": {"−1.5 to 0 eV": 0.84, "−0.3 to 0 eV": 0.64, "0 to 0.3 eV": 0.64, "0 to 1.5 eV": 0.83}, "shares_at_the_fermi_level_percent": {"Ir 5d": 46, "Mo 4d": 28, "Cr 3d": 15, "the rest": 10}, "states_at_the_fermi_level_per_eV_per_atom_of_its_element": {"Mo 4d": 0.71, "Cr 3d": 0.76, "Ir 5d": 0.47}}, "ground_state": {"method": "r²SCAN", "program": "our DFT code", "energy_above_hull_meV_per_atom": 47, "magnetic_order": "antiferromagnetic"}, "notes_on_the_results": {"notes": ["Within 1.5 eV of the Fermi level the density of states, per eV and atom and averaged over about 0.1 eV, is highest (1.16) at −1.35 eV. Within 1.5 eV of the Fermi level it is lowest (0.58) at −0.55 eV."]}, "run_times": {"this_property": ["Our DFT code, r²SCAN single point with density of states (16 atoms, 256 k-points, 1,568-point k-mesh for the density of states, spin-polarised): 2.1 min on 16 vCPUs (AMD EPYC)."]}}